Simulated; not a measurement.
{"formula": "HgCd3Te4", "space_group": "I-42m", "property": "point defect", "of": {"defect": "Li on Hg's site"}, "method": {"name": "DD-RSH-CAM supercell at one k-point, with the atoms held where r²SCAN+rVV10 left them after a search in PBEsol, and corrected for its size", "program": "VASP 6.6.1, with our DFT code for the band gap and the permittivities, and pydefect 0.10.1 for the correction", "known_error": "Four deep acceptors' levels were 0.4 to 1.2 eV deeper than measured."}, "notes": ["Charges from +1 to −1 were calculated, in a supercell of 48 atoms whose images lie 12.2 Å apart. There, at one mean-value k-point, away from Γ, VASP relaxed eight defect structures with PBEsol, and then, with r²SCAN+rVV10, the best at each charge that the defect held. A relaxation stops, often at its first step in the second functional, once it is predicted to gain under 4 meV more in the first or 8 meV in the second, and that gain is counted. One that runs out of steps may have up to 50 meV left. The size correction (after Kumagai and Oba) uses a static permittivity of 12.9.", "A shallow level's depth isn't the hybrid's own, since the model takes its mass and permittivity from the study in r²SCAN.", "The remaining notes are on the crystal's structure and ground state.", "Without spin–orbit coupling, a narrow gap in r²SCAN+rVV10 of a compound of Sb, Te, Hg or Tl can be too wide as well as too narrow.", "With spin–orbit coupling a gap in r²SCAN+rVV10 is usually too narrow, so it needn't be nearer the real one than the gap without."], "caution": "Some of these results are doubtful; see the notes after them.", "values": {"host_band_gap_eV": 1.47, "stable_charges": [0, -1], "transition_levels": [{"charges": "0/-1", "above_valence_band_eV": 0.04, "below_conduction_band_eV": 1.43, "kind": "shallow acceptor"}]}, "structure": {"cell": {"a": 6.518, "c": 13.042}, "sites": [["Hg", "2a", 0, 0, 0], ["Cd", "2b", 0, 0, 0.5], ["Cd", "4d", 0, 0.5, 0.25], ["Te", "8i", 0.2494, 0.2494, 0.3747]], "relaxed_in": "r²SCAN+rVV10", "starting_structure": "a calculated one from the Alexandria database"}, "ground_state": {"method": "r²SCAN+rVV10", "program": "our DFT code", "energy_above_hull_meV_per_atom": 3, "magnetic_order": "none"}, "notes_on_the_results": {"notes": ["VASP then ran DD-RSH-CAM on three of the defect's structures and on the perfect cell, with the atoms held. Those are the states that were stable in r²SCAN or might become so, and the hybrid hasn't tested any other charge. The valence-band top is the perfect cell's highest level, moved by r²SCAN's step from its k-point to the true top, and the gap of 1.5 eV is DD-RSH-CAM's by our DFT code. These values leave out spin–orbit coupling, which narrows the ground state's gap by 0.25 eV. DD-RSH-CAM's share of exact exchange falls from 100% at short range to 12% at long range, which is the inverse of the crystal's electronic permittivity, and is half way between at 0.4 Å.", "As the Fermi level rises through the gap, the defect's charge goes from 0 to −1. (0/−1) is shallow: no deeper state of its hole was found, and a hydrogen-like model with a calculated band mass of 0.51 free-electron masses binds it by roughly 0.041 eV. No positive state was found to be stable in the gap (though the crossing (+1/−1) lies only 0.05 eV inside the valence band).", "Counting from the valence-band top, the study from r²SCAN+rVV10's energies, in HSE06's gap of 1.1 eV, has (0/−1) shallow, about 0.041 eV from the valence-band top by a hydrogen-like model.", "At a charge of −1, it has 4 Te at 2.73 Å, where Hg had 4 Te at 2.83 Å.", "In DD-RSH-CAM some of the charge is in a band at a charge of 0, so that state is left out.", "These further numbers aren't settled. A state at a charge of 0 isn't counted, since some of the charge is in a band. If it is counted, then by DD-RSH-CAM's own states, at +1, 0 and −1, (0/−1) lies 0.03 eV inside the valence band. The energy of so spread a hole depends on the cell. At its one k-point, the perfect crystal's highest filled level lies 0.36 eV below the valence-band top, and the hole gains up to 0.18 eV by exchange with itself.", "Places off the site weren't searched at a charge of −1, and so small an ion may lie lower at one. Only the nearest neighbours are listed, so longer bonds may be left out.", "Another form of this crystal is 1 meV per atom lower, so this one may be unstable to a distortion that this supercell can't hold."]}, "run_times": {"this_property": ["Our DFT code, r²SCAN DFPT permittivity and Born charges with their ground state (8 atoms, 147 k-points, further k-points of its own for the field's response): 2.8 min on 4 vCPUs (Intel Xeon 6975P-C).", "Our DFT code, RPA@r²SCAN dielectric matrix at one q-point with its ground state (8 atoms, 4 k-points, 1,156 empty bands, 150 eV screening cutoff): 22 s on 16 vCPUs (AMD EPYC).", "Our DFT code, DD-RSH-CAM single point (8 atoms, 75 k-points): 54 s on 16 vCPUs (AMD EPYC).", "Our DFT code, r²SCAN single point, 2 runs (8 atoms): 5 s (32 k-points) and 15 s (147 k-points) on 4 vCPUs (Intel Xeon 6975P-C).", "Our DFT code, r²SCAN single point with band energies, 3 runs (8 atoms, 75 k-points): from 7 s (bands at 4 k-points) to 22 s (bands at 61 k-points) on 4 vCPUs (AMD EPYC), summing to 49 s.", "Our DFT code, HSE06 single point (8 atoms, 75 k-points): 80 s on 16 vCPUs (Intel Xeon).", "Our DFT code, r²SCAN DFPT Γ-point phonons, permittivity and Born charges with their ground state (8 atoms, 147 k-points, further k-points of its own for the field's response): 69 s on 16 vCPUs (AMD EPYC).", "pydefect, finite-size charge corrections, 9 runs: 2 to 3 s each on 4 vCPUs, summing to 20 s.", "Its runs, timed or not, include those on the perfect crystal, and the semilocal search for the defect's structures."]}}